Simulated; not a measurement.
{"formula": "K3ScZr2S6", "space_group": "C2/m", "property": "optical response and colour of a metal", "method": {"name": "r²SCAN", "program": "dft", "known_error": "In our tests on 21 metals, its reflectance near 633 nm missed the measured one by 4 percentage points in the median, but by 19 to 28 in copper, TiN and AuAl₂, and in an earlier test by 38 in VN."}, "notes": ["The spectrum is that of independent particles, without local fields or spin–orbit coupling. The free electrons' damping isn't calculated, but taken as 0.1 eV. The transitions between bands are smeared by 0.1 eV, and their lifetimes, which would smooth peaks and dips, are left out.", "A reflectance is a flat surface's at normal incidence, and the colour is that of its mirror reflection in daylight. They and ε are means over polarisations. The film is free-standing and has that mean ε, and the sunlight is AM1.5G. The sphere is far smaller than the wavelength, and a value for a range is a mean over photon energy.", "The lowest plasmon is taken as the first energy at which ε₁ rises through zero with an ε₂ under 2, or under 5 if that zero is sharp. The strongest peak of energy loss can lie far higher."], "structure": {"cell": {"a": 6.534, "b": 11.315, "c": 7.674, "beta": 106.48}, "sites": [["K", "2a", 0, 0, 0], ["K", "4g", 0, 0.3334, 0], ["Sc", "2d", 0, 0.5, 0.5], ["Zr", "4h", 0, 0.1666, 0.5], ["S", "4i", 0.2331, 0, 0.6991], ["S", "8j", 0.2331, 0.3333, 0.6991]], "relaxed_in": "r²SCAN", "starting_structure": "a calculated one from the Alexandria database"}, "values": {"unscreened_plasma_energy_of_free_electrons_eV": 2.93, "least_unscreened_plasma_energy_over_polarisations_eV": 1.04, "polarisation_of_plasmon_and_onset": "in the direction in which the crystal conducts best", "lowest_plasmon_eV": 1.45, "interband_onset_eV": null, "width_of_clear_window_above_plasmon_eV": 1.3, "reflectance_percent": {"450 nm": 25, "550 nm": 15, "633 nm": 12, "650 nm": 11}, "permittivity_at_633_nm": {"ε1": 4.3, "ε2": 0.53}, "interband_ε2": {"0.5 eV": 0.29, "0.75 eV": 0.05, "1 eV": 0.17, "1.25 eV": 0.56, "1.5 eV": 0.5, "2 eV": 0.44, "3 eV": 6.3, "5 eV": 3.0}, "colour_CIELAB": {"L*": 46, "a*": 3, "b*": -19, "C*": 19}, "sunlight_absorbed_by_an_opaque_piece_percent": 72, "daylight_through_a_10_nm_film_percent": 90, "width_of_hyperbolic_range_eV": 0.75, "absorption_of_a_small_sphere_in_water_um2_per_um3": {"400 to 700 nm": 3.2, "700 to 1350 nm": 17}, "mean_interband_ε2_from_800_to_2500_nm": 0.3}, "ground_state": {"method": "r²SCAN", "program": "dft", "energy_above_hull_meV_per_atom": 13, "magnetic_order": "none"}, "notes_on_the_results": {"notes": ["The free electrons' plasma energy is 2.93 eV (3.5 along b, 3.5 along a and 1.0 perpendicular to the ab plane). The plasmon is given for light polarised in the direction in which the crystal conducts best. With the transitions between bands, the lowest plasmon lies at 1.45 eV, where that polarisation's ε₁ rises through zero and ε₂, with the free electrons' part, is 1.2.", "Up to 8 eV, the mean ε₂ of the transitions between bands has local peaks of 0.60 at 1.4 eV, 7.0 at 3.1 eV, 8.8 at 5.6 eV and 8.1 at 6.5 eV. For light polarised in the direction in which the crystal conducts best, the ε₂ of the transitions between bands is already over 1 at 0.3 eV, the lowest energy that is looked at, so no onset is given. But it falls under 1 higher up. Counting only energies below 5 eV, it stays there longest from 0.38 eV, and that stretch ends at 2.74 eV. It stays under 1 from the plasmon up to 2.74 eV, which is a clear window of 1.30 eV.", "At 633 nm, depending on the polarisation, the reflectance runs from 9 to 19%, a contrast of 10 points.", "Between 0.5 and 5 eV, a small sphere of it in water absorbs with its most prominent peak at 1.12 eV, where its cross-section for each volume is 56 μm² per μm³ and ε is −3.5 + 1.4i for the polarisation that absorbs most. The sphere's plasmon needs ε₁ near −3.5 and a small ε₂.", "From 0.52 eV to 1.27 eV the crystal is hyperbolic: ε₁ is negative for one polarisation and positive for another, and in both larger in size than ε₂. The loss matters least at 0.80 eV, where ε is −14 + 2.4i along a and 3.9 + 0.22i perpendicular to the ab plane. Its lower end is set by the positive ε₁, and just beyond it ε is 0.84 + 0.84i perpendicular to the ab plane. Its upper end is set by the negative ε₁, and just beyond it ε is −1.4 + 1.4i along b."]}, "run_times": {"this_property": ["r²SCAN single point with independent-particle optics (12 atoms, 245 k-points, 143 bands, k·p interpolation between the k-points): 81 s on 16 vCPUs (Intel Xeon)."]}}